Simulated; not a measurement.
{"formula": "Y3CoZn", "space_group": "P-1", "property": "Bader charges", "method": {"name": "r²SCAN, with Bader's analysis of the density", "program": "our DFT code", "known_error": "In our tests on over 100 crystals, our DFT code's and VASP's mean charges of an element differed by 0.01 e in the median, and by about 0.3 e at most, in perchlorates, where our DFT code's match a calculation with all the electrons."}, "notes": ["Sites are numbered by element in the order of the structure's list, and are given only where an element's atoms differ by 0.05 e or more.", "A Bader charge is not an oxidation state: in a salt it's usually smaller, and in an alloy it also counts how the atoms share the space.", "Our own script averages the atoms' charges, and gives any maximum of the density on a bond between two like atoms of a non-metal or metalloid to those atoms.", "Electrons between the atoms, as in an electride, count as an atom's unless the density has a maximum there.", "The remaining notes are on the crystal's structure and ground state.", "r²SCAN puts the magnetic metals Cr, Fe and Co too low in energy beside many of their compounds, so one that has been made can seem unstable, most of all where that element is among its competing phases.", "r²SCAN can give a metal moments that are too large, or that the real one lacks, and can choose the wrong order."], "structure": {"cell": {"a": 5.479, "b": 6.22, "c": 8.157, "alpha": 73, "beta": 81.84, "gamma": 65.26}, "sites": [["Y", "2i", 0.0183, 0.1717, 0.1318], ["Y", "2i", 0.336, 0.1936, 0.6649], ["Y", "2i", 0.3573, 0.4792, 0.232], ["Co", "2i", 0.4663, 0.8428, 0.9844], ["Zn", "2i", 0.1442, 0.773, 0.5088]], "relaxed_in": "r²SCAN", "starting_structure": "a calculated one from the Alexandria database"}, "values": {"mean_charges_e": {"Y": 1.26, "Co": -2.04, "Zn": -1.74}, "charges_of_unlike_sites_e": {"Y1": 1.32, "Y2": 1.34, "Y3": 1.12}, "mean_basin_volumes_Å3": {"Y": 20.1, "Co": 28.2, "Zn": 32.2}}, "ground_state": {"method": "r²SCAN", "program": "our DFT code", "energy_above_hull_meV_per_atom": 71, "magnetic_order": "antiferromagnetic"}, "run_times": {"this_property": ["Our DFT code, r²SCAN single point with Bader charges (20 atoms, 200 k-points, spin-polarised): 2.8 min on 16 vCPUs (AMD EPYC)."]}}